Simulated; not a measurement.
{"formula": "LiAsSe2", "space_group": "Cc", "property": "band gap under pressure", "method": {"name": "r²SCAN, from cells of slightly less and more volume with the shape and atoms relaxed, at 0 K", "program": "dft", "known_error": "In our tests of r²SCAN on nine mostly stiff crystals without moments, the gap's dE/d ln V was on average 1.0 eV from the measured one and its dE/dP 7 meV per GPa, though a soft crystal's error per GPa can be many times that."}, "caution": "The crystal's structure or ground state is in some doubt; see the notes after the results.", "values": {"gap_slope_with_pressure_meV_per_GPa": -134, "gap_slope_with_log_volume_eV": 3.01, "least_direct_gap_slope_with_log_volume_eV": 2.61, "hydrostatic_bulk_modulus_GPa": 22.4}, "structure": {"cell": {"a": 12.48, "b": 5.612, "c": 5.637, "beta": 112.72}, "sites": [["Li", "4a", 0, 0.2323, 0], ["As", "4a", 0.2155, 0.283, 0.6711], ["Se", "4a", 0.0136, 0.2634, 0.5193], ["Se", "4a", 0.2574, 0.2869, 0.2768]], "relaxed_in": "r²SCAN", "starting_structure": "a measured one from the Crystallography Open Database"}, "ground_state": {"method": "r²SCAN", "program": "dft", "energy_above_hull_meV_per_atom": 0, "band_gap_eV": 0.92, "magnetic_order": "none"}, "notes_on_the_results": {"notes": ["With 2% less and more volume (steps of 0.02 in ln V), and the shape and atoms relaxed, the pressure changes by +0.47 and −0.43 GPa, which is a bulk modulus of 22.4 GPa. Each 1% of volume changes a by 0.32%, b by 0.35% and c by 0.28%, and the angles too.", "The r²SCAN gap changes by −59 meV when squeezed and by +61 meV when stretched, so dE/d ln V is 3.01 eV and dE/dP is −134.4 meV per GPa.", "The least direct gap changes by −50 meV when squeezed and by +54 meV when stretched, so its dE/d ln V is 2.61 eV and its dE/dP is −116.8 meV per GPa.", "The remaining notes are on the crystal's structure and ground state.", "Learned potentials relaxed some other structures of this formula and put them higher, and DFT didn't calculate them, so one may still be lower.", "At its size, the gap in r²SCAN is typically 20 to 40% too narrow, by our tests, and can be under half the real one."]}, "run_times": {"this_property": ["r²SCAN relaxation in a fixed cell, 7 runs (8 atoms, 245 k-points): from 10 s (1 step) to 36 s (5 steps) on 16 vCPUs (AMD EPYC), summing to 3.0 min.", "r²SCAN single point with band energies, 3 runs (8 atoms): from 19 s (48 k-points, bands at 52 k-points) to 25 s (128 k-points, bands at 68 k-points) on 4 vCPUs, summing to 68 s.", "Together these used 52 vCPU-minutes."]}}